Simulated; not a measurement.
{"formula": "LaPt5Si3", "space_group": "Cmcm", "property": "plasma frequency and Fermi velocity", "method": {"name": "r²SCAN", "program": "The DFT code and BoltzTraP2 26.3.1", "known_error": "In our tests on 28 metals, its plasma frequencies missed the measured ones by 13% in the median and were mostly too high, most of all in the magnets Fe and FeSn, at 1.7 and 2.6 times the measured."}, "notes": ["BoltzTraP2 interpolated the bands from 816 irreducible k-points. The sums over the Fermi surface are at 300 K, without spin–orbit coupling. The plasma frequency is Drude's, unscreened. All electrons are taken to have one mean free path λ, which isn't calculated. Correlations that make electrons heavier are left out."], "values": {"plasma_frequency_eV": 3.08, "rms_fermi_velocity_1e5_m_per_s": 4.52, "resistivity_times_mean_free_path_1e-16_ohm_m2": 25.7, "lowest_plasma_frequency_eV": 2.48, "highest_plasma_frequency_eV": 3.85, "resistivity_times_mean_free_path_along_best_axis_1e-16_ohm_m2": 18.1, "resistivity_times_mean_free_path_along_worst_axis_1e-16_ohm_m2": 34.2}, "structure": {"cell": {"a": 3.938, "b": 12.447, "c": 12.737}, "sites": [["La", "4c", 0, 0.1567, 0.25], ["Pt", "4a", 0, 0, 0], ["Pt", "8f", 0, 0.2087, 0.5812], ["Pt", "8f", 0, 0.4521, 0.1455], ["Si", "4c", 0, 0.8847, 0.25], ["Si", "8f", 0, 0.3857, 0.5372]], "relaxed_in": "r²SCAN", "starting_structure": "a calculated one from the Alexandria database"}, "ground_state": {"method": "r²SCAN", "program": "dft", "energy_above_hull_meV_per_atom": 67, "magnetic_order": "none"}, "notes_on_the_results": {"notes": ["The plasma frequency is 3.85 eV along a, 2.73 along c and 2.48 along b, with a root mean square of 3.08. On their own k-mesh, these sums have 0.31 states per eV and atom at the Fermi level.", "The resistivity times λ is 18.1 × 10⁻¹⁶ Ω m² along a, 30.8 along c and 34.2 along b, with a harmonic mean of 25.7."]}, "run_times": {"this_property": ["r²SCAN single point with band energies, 7 runs (18 atoms, 180 k-points): from 15 s (bands at 54 k-points) to 55 s (bands at 320 k-points) on 16 vCPUs (AMD EPYC), summing to 4.5 min.", "BoltzTraP2, band interpolation and Boltzmann transport, 4 runs (18 atoms, 6 bands): from 2 s (54 irreducible k-points) to 5 s (816 irreducible k-points) on 4 vCPUs (Intel Xeon), summing to 13 s.", "Together these used 72 vCPU-minutes."]}}